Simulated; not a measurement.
{"formula": "MnNb(PO4)2", "space_group": "P2_1/m", "property": "refractive index and optical absorption", "method": {"name": "r²SCAN+U by independent particles, moved to HSE06's gap, without excitons, local fields, phonons or spin–orbit coupling", "program": "dft", "known_error": "We have no test on magnets, and in our tests on 54 other crystals with direct gaps over 1.2 eV, it missed the refractive index measured below the gap by 3% on average."}, "notes": ["The onsets share the error of HSE06's gap. In our tests on 44 magnetic insulators of 3d metals, HSE06 missed the measured gap, mostly an edge of absorption, by 0.7 eV on average, and was usually too wide.", "Coordinates of k are in the reciprocal axes of the conventional cell.", "The remaining notes are on the crystal's structure and ground state.", "r²SCAN+U can choose the wrong magnetic order, or give one to a crystal that really has none."], "caution": "Some of these results are doubtful; see the notes after them.", "structure": {"cell": {"a": 4.927, "b": 6.048, "c": 10.001, "beta": 92.26}, "sites": [["Mn", "2e", 0.0801, 0.25, 0.2187], ["Nb", "2e", 0.4176, 0.25, 0.7151], ["P", "2e", 0.6043, 0.25, 0.4144], ["P", "2e", 0.8593, 0.25, 0.9041], ["O", "2e", 0.1587, 0.25, 0.8682], ["O", "2e", 0.3008, 0.25, 0.3964], ["O", "2e", 0.6923, 0.25, 0.5628], ["O", "2e", 0.8318, 0.25, 0.0524], ["O", "4f", 0.2943, 0.5544, 0.1691], ["O", "4f", 0.2652, 0.5471, 0.6576]], "relaxed_in": "r²SCAN+U (U = 1.7 eV on Mn)", "starting_structure": "a calculated one from the Materials Project"}, "values": {"refractive_index_at_long_wavelengths": 1.8, "electronic_permittivity": 3.23, "refractive_index_at_589_nm": 1.94, "refractive_index_at_589_nm_by_polarisation": {"at 14° from a": 1.82, "along b": 1.95, "at 12° from c": 2.04}, "birefringence_at_long_wavelengths": 0.044, "birefringence_at_589_nm": 0.217, "abbe_number": null, "onset_of_direct_absorption_at_1_per_μm_eV": 2.13, "onset_above_band_gap_eV": 0.05, "onset_of_direct_absorption_at_10_per_μm_eV": 5.4, "direct_absorption_at_589_nm_per_μm": 0.6, "efficiency_of_an_ideal_solar_cell_0.5_μm_thick_by_direct_absorption_percent": 14.8}, "ground_state": {"method": "r²SCAN+U", "program": "dft", "energy_above_hull_meV_per_atom": 86, "magnetic_order": "ferrimagnetic", "kind_of_order_is_decided_in_this_method": false}, "notes_on_the_results": {"notes": ["Every transition is moved up by 1.38 eV, which makes the least direct gap 2.08 eV, as in HSE06. That is also its band gap.", "The transition across r²SCAN+U's least direct gap, at a point near k = (0.5, 0.25, 0), is forbidden or nearly so: its Kane energy 2|p|²/m is under 0.01 eV. No transition at that point up to 3.0 eV higher has a mean Kane energy of 1 eV.", "Some polarisation reaches 1 per μm at 2.09 eV, and at 2.53 eV all of them do, a spread of 0.44 eV. The first polarisation lies along b and the last at 26° from a, 90° apart.", "Up to 9 eV, the mean ε₂, smoothed by 0.1 eV, has peaks of 0.48 at 2.3 eV, 1.8 at 6.5 eV and 1.4 at 7.7 eV.", "Light of 589 nm lies above the direct gap, so the index there is the real part of a complex one, which we haven't tested and which can change fast with the wavelength. The mean index doesn't rise from 656 nm to 486, where it is 1.86 and 1.78, so it has no Abbe number.", "Sunlight (AM1.5G) offers 12.8 mA/cm² above the band gap of 2.08 eV, of which a film 500 nm thick on a mirror, with no reflection at its front, absorbs 9.1. With only the radiative loss of a perfect absorber with that gap, a film's efficiency would be 14.8%. That is as uncertain as the absorption near the edge.", "The shift exceeds the gap that it corrects, so the strength of the absorption near the edge is uncertain. Where that absorption is strong, the index is uncertain too, even at long wavelengths. In a magnet one shift for all transitions is crude, and those within an ion's own shell, which colour many such crystals, are missing.", "HSE06 can hold up moments and open a false gap in a compound of a 4d or 5d metal that is really a metal, as many ruthenates and molybdates are.", "The remaining notes are on the crystal's structure and ground state.", "The magnetic order is undecided, since the lowest states are too close to rank with confidence.", "The crystal has moments on Nb, which has no U, and in our tests on such compounds the gap in r²SCAN+U was typically a third of HSE06's."]}, "run_times": {"this_property": ["HSE06 single point with band energies (24 atoms, 30 k-points, bands at 7 k-points, spin-polarised): 47 s on 16 vCPUs (AMD EPYC).", "r²SCAN+U single point with independent-particle optics (24 atoms, 120 k-points, 30-point k-mesh for the optics, 177 bands, k·p interpolation between the k-points, spin-polarised): 53 s on 16 vCPUs (AMD EPYC).", "r²SCAN+U single point with independent-particle optics (24 atoms, 120 k-points, 1 k-point for the optics, 51 empty bands, spin-polarised): 50 s on 16 vCPUs (AMD EPYC).", "Together these used 40 vCPU-minutes."]}}